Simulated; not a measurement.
{"material": "A free film of polar orthorhombic (Pca2₁) ZrO2 with (100) faces, 6 layers of cations thick, in a 1×2 cell, at its crystal's own lattice, bare, doped with 1 × (1 Ce for Zr) in the cell", "series": ["A free film of polar orthorhombic (Pca2₁) ZrO2 with (100) faces, 6 layers of cations thick, in a 1×2 cell, at its crystal's own lattice, bare, doped with 1 × (a dopant's neutral group) in the cell. What changes is the dopant.", "A free film of ZrO2, 6 layers of cations thick, with 4 in each, at its crystal's own lattice, doped with 1 × (1 Ce for Zr) in the cell. What changes is the phase and its face.", "A free film of a compound in the phase polar orthorhombic (Pca2₁) with (100) faces, 6 layers of cations thick, in a 1×2 cell, at its crystal's own lattice, bare, doped with 1 × (1 Ce for the host's cation) in the cell. What changes is the compound."], "method": "Plane-wave PAW DFT in VASP 6.6.1, with static nuclei and a 600 eV cutoff, on a neutral periodic film of Zr23CeO48 with 14 Å of vacuum and a dipole correction. It was cut from the crystal's r²SCAN+rVV10 structure (indexed on a cell of 5.273, 5.062 and 5.085 Å at 90.0°, 90.0° and 90.0°), with a face of 5.062 × 10.169 Å at 90.0°. Energies are on a 2×1 k-mesh that is shifted off Γ. Levels are on a 2×1 one with Γ, which can miss a band's edge, and so are HSE06's energies, as differences from r²SCAN+rVV10's. One-shot HSE06 is HSE06's energy and levels on r²SCAN+rVV10's orbitals, without self-consistency. There is no vibrational energy, substrate or electrode. The cell has 24 cation sites, 4 in each layer, so the dopants aren't dilute. At each depth the learned potential PET-MAD, with an electrostatic term of ours, searched their sites and surroundings, from the undoped film's r²SCAN+rVV10 structure. The dopants stay in the named layers of cations, or for an anion beside them, and anything that only balances their charge may lie about a layer further. The middle is only 2 layers under a face's, so it isn't the bulk. It is both central layers, which dopants may share, so the sign of the vacuum's step there can depend on which the search took. r²SCAN+rVV10 relaxed the lowest few, with every atom free and steps from PET-MAD, and the other functionals' values are single points on the lowest that keeps the phase, or failing that the lowest. For the solution energy the undoped film takes up 1 cation of fluorite CeO2 and gives off 1 cation of monoclinic ZrO2. By our own mark, a doped film keeps its phase if the bonds of the half of its cations that lie furthest from the dopants are, as vectors, within 0.16 Å of the undoped film's on average.", "known_errors": ["r²SCAN+rVV10's segregation energies, against 4 estimated from annealed surfaces (Y in ZrO2 and Al2O3, Ca in MgO and Mg in Al2O3): 143% off on average (our mark is 50%), and 3 are too large in size; 4 of 4 have the right sign. This missed our marks. Their trends across dopants, and the solution energies, are unchecked.", "The crystals' ionisation energies in HSE06, one-shot or self-consistent, against 9 from photoemission on oxides and GaN: 7% off on average (our mark is 10%), and 3 are too large in size; the changes between them are 71% off (mark 50%), and 24 of 27 go the right way. This missed our marks.", "A search with twice the effort, from another seed, found a lower form, by over 0.05 eV a cell, in 3 of 35 of the dopants' depths that keep their phase. The largest gain was 1.05 eV a cell, or 70% of their mean solution energy.", "In PBEsol, Quantum ESPRESSO's energies for each area differ from VASP's by 1.1% on average, in 82 of our bare films.", "On average over the 319 of our bare ZrO2 films that had both, one-shot HSE06 differs from self-consistent HSE06 by 0.2% in the energy for each area, +0.05 eV (+0.6%) in the ionisation energy and +0.12 eV (+2.4%) in the gap.", "A dopant's own empty level may be further off. One-shot gaps are wider than self-consistent ones by 10% in TiO2, 32% in CeO2, and within 5% of them in our other compounds that had both.", "A doped film often has several nearly tied forms, and which is lowest can change the vacuum's step by 1 eV, or as much as its whole size."], "doubts": ["Some of these results are doubtful; see the notes after them."], "thickness_at_the_crystal's_density_nm": 1.58, "segregation_energy_eV_per_Ce": {"about": "The film's energy with the dopants there, over that with them in its middle.", "in the top layer": {"r²SCAN+rVV10": -0.704, "r²SCAN": -0.714, "PBEsol": -0.802, "LDA": -0.88, "one-shot HSE06": -0.783, "methods_agree_on_the_sign": "yes"}, "in the second layer": {"r²SCAN+rVV10": -0.063, "r²SCAN": -0.06, "PBEsol": -0.06, "LDA": -0.059, "one-shot HSE06": -0.05, "methods_agree_on_the_sign": "yes"}}, "about_the_edges": "Against the vacuum beside each face. The film's own edges are its last filled and first empty levels, wherever in the film they lie.", "the_undoped_film's_own_edges_eV": {"r²SCAN+rVV10": {"top": {"ionisation_energy": 7.57, "electron_affinity": 3.57}, "bottom": {"ionisation_energy": 7.57, "electron_affinity": 3.57}, "gap": 4.01}, "one-shot HSE06": {"top": {"ionisation_energy": 8.34, "electron_affinity": 3.12}, "bottom": {"ionisation_energy": 8.34, "electron_affinity": 3.12}, "gap": 5.21}}, "about_the_sites": "Coordinations are Hoppe's effective ones, with their weighted bond lengths, and charges are Bader's.", "with_the_dopants": {"in the top layer": {"search": "PET-MAD relaxed 181 starts, of which 8 left the phase, and r²SCAN+rVV10 relaxed 5. Of PET-MAD's starts, 7 came from the forms that like dopants or hosts take. The others ended -0.01 (out of the phase), +0.10, +0.11 and +0.17 eV from this one.", "r²SCAN+rVV10_change_in_the_bonds_far_from_them_A": 0.01, "that_change_in_each_layer_from_the_top_A": [0.56, 0.22, 0.05, 0.02, 0.01, 0.01], "solution_energy_eV_per_Ce": {"r²SCAN+rVV10": -0.12, "r²SCAN": -0.129, "PBEsol": -0.28, "LDA": -0.392, "one-shot HSE06": -0.319, "methods_agree_on_the_sign": "yes"}, "change_from_the_undoped_film_in_the_top's_vacuum_over_the_bottom's_eV": {"r²SCAN+rVV10": -0.2, "r²SCAN": -0.2, "PBEsol": -0.2, "LDA": -0.2}, "the_film's_own_edges_eV": {"r²SCAN+rVV10": {"top": {"ionisation_energy": 7.39, "electron_affinity": 5.27}, "bottom": {"ionisation_energy": 7.58, "electron_affinity": 5.47}, "gap": 2.11}, "one-shot HSE06": {"top": {"ionisation_energy": 8.16, "electron_affinity": 3.36}, "bottom": {"ionisation_energy": 8.35, "electron_affinity": 3.56}, "gap": 4.79}}, "r²SCAN+rVV10_sites": [{"what": "Ce", "depth_under_the_top_layer_A": -0.43, "coordination": 4.5, "bond_A": 2.173, "bader_charge_e": 2.34}]}, "in the second layer": {"search": "PET-MAD relaxed 181 starts, of which 11 left the phase, and r²SCAN+rVV10 relaxed 2. Of PET-MAD's starts, 7 came from the forms that like dopants or hosts take. The others ended +0.13 eV from this one.", "r²SCAN+rVV10_change_in_the_bonds_far_from_them_A": 0.02, "that_change_in_each_layer_from_the_top_A": [0.08, 0.1, 0.05, 0.02, 0.01, 0.01], "solution_energy_eV_per_Ce": {"r²SCAN+rVV10": 0.521, "r²SCAN": 0.525, "PBEsol": 0.461, "LDA": 0.429, "one-shot HSE06": 0.413, "methods_agree_on_the_sign": "yes"}, "change_from_the_undoped_film_in_the_top's_vacuum_over_the_bottom's_eV": {"r²SCAN+rVV10": -0.06, "r²SCAN": -0.06, "PBEsol": -0.05, "LDA": -0.05}, "the_film's_own_edges_eV": {"r²SCAN+rVV10": {"top": {"ionisation_energy": 7.52, "electron_affinity": 5.45}, "bottom": {"ionisation_energy": 7.58, "electron_affinity": 5.51}, "gap": 2.07}, "one-shot HSE06": {"top": {"ionisation_energy": 8.29, "electron_affinity": 3.59}, "bottom": {"ionisation_energy": 8.34, "electron_affinity": 3.64}, "gap": 4.7}}, "r²SCAN+rVV10_sites": [{"what": "Ce", "depth_under_the_top_layer_A": 2.76, "coordination": 6.7, "bond_A": 2.268, "bader_charge_e": 2.4}]}, "in the middle": {"search": "PET-MAD relaxed 179 starts, of which 12 left the phase, and r²SCAN+rVV10 relaxed 3. Of PET-MAD's starts, 5 came from the forms that like dopants or hosts take. The others ended -0.15 (out of the phase) and +0.04 eV from this one.", "r²SCAN+rVV10_change_in_the_bonds_far_from_them_A": 0.02, "that_change_in_each_layer_from_the_top_A": [0.01, 0.02, 0.05, 0.09, 0.06, 0.02], "solution_energy_eV_per_Ce": {"r²SCAN+rVV10": 0.584, "r²SCAN": 0.585, "PBEsol": 0.521, "LDA": 0.488, "one-shot HSE06": 0.463, "methods_agree_on_the_sign": "yes"}, "change_from_the_undoped_film_in_the_top's_vacuum_over_the_bottom's_eV": {"r²SCAN+rVV10": 0.06, "r²SCAN": 0.05, "PBEsol": 0.05, "LDA": 0.05}, "the_film's_own_edges_eV": {"r²SCAN+rVV10": {"top": {"ionisation_energy": 7.58, "electron_affinity": 5.5}, "bottom": {"ionisation_energy": 7.52, "electron_affinity": 5.44}, "gap": 2.07}, "one-shot HSE06": {"top": {"ionisation_energy": 8.34, "electron_affinity": 3.63}, "bottom": {"ionisation_energy": 8.28, "electron_affinity": 3.57}, "gap": 4.72}}, "r²SCAN+rVV10_sites": [{"what": "Ce", "depth_under_the_top_layer_A": 7.94, "coordination": 6.7, "bond_A": 2.265, "bader_charge_e": 2.4}]}}, "r²SCAN+rVV10_structure_with_the_dopants_in_the_top_layer": {"cell_A": [[5.062, 0.0, 0.0], [0.0, 10.169, 0.0], [0.0, 0.0, 29.5]], "fractional_positions": {"O": "0.4239 0.0747 0.7627; 0.2929 0.7925 0.7566; 0.9681 0.2859 0.7548; 0.4808 0.5081 0.7536; 0.9081 0.0361 0.7001; 0.9636 0.5362 0.6965; 0.4798 0.2668 0.6837; 0.5484 0.7641 0.6800; 0.4301 0.0141 0.6721; 0.0456 0.7603 0.6642; 0.4933 0.5142 0.6638; 0.9806 0.2741 0.6611; 0.0475 0.0322 0.6071; 0.0578 0.5286 0.6037; 0.5439 0.2437 0.5934; 0.5368 0.7441 0.5908; 0.5349 0.9944 0.5821; 0.5299 0.4912 0.5774; 0.0470 0.7793 0.5720; 0.0666 0.2855 0.5686; 0.9510 0.0363 0.5168; 0.9527 0.5353 0.5147; 0.4760 0.2420 0.5033; 0.4742 0.7435 0.5024; 0.4772 0.9921 0.4917; 0.4798 0.4927 0.4893; 0.9526 0.7860 0.4795; 0.9514 0.2851 0.4780; 0.0611 0.0346 0.4263; 0.0602 0.5336 0.4251; 0.5372 0.2419 0.4139; 0.5363 0.7426 0.4137; 0.5338 0.9914 0.4001; 0.5334 0.4918 0.3988; 0.0586 0.7817 0.3894; 0.0611 0.2822 0.3884; 0.9653 0.0251 0.3350; 0.9674 0.5240 0.3341; 0.4875 0.2410 0.3258; 0.4887 0.7413 0.3258; 0.4888 0.9901 0.3062; 0.4906 0.4901 0.3052; 0.9722 0.7679 0.2994; 0.9697 0.2686 0.2986; 0.0083 0.0009 0.2428; 0.0098 0.5019 0.2421; 0.5018 0.7390 0.2374; 0.4994 0.2376 0.2373", "Ce": "0.6145 0.9124 0.7371", "Zr": "0.7237 0.3961 0.7191; 0.1874 0.1656 0.7190; 0.2897 0.6375 0.7144; 0.7356 0.1179 0.6391; 0.7772 0.6361 0.6347; 0.2843 0.8715 0.6275; 0.2820 0.3720 0.6258; 0.2681 0.1176 0.5478; 0.2697 0.6162 0.5459; 0.7420 0.8665 0.5373; 0.7464 0.3664 0.5368; 0.7430 0.1163 0.4573; 0.7455 0.6166 0.4562; 0.2717 0.8658 0.4475; 0.2711 0.3655 0.4471; 0.2675 0.1169 0.3664; 0.2662 0.6171 0.3659; 0.7461 0.8656 0.3578; 0.7469 0.3655 0.3574; 0.7490 0.1193 0.2739; 0.7511 0.6194 0.2736; 0.2638 0.8641 0.2693; 0.2630 0.3643 0.2688"}}, "notes_on_the_results": {"doubts": ["The film with the dopants in the middle is only metastable. Another, in which the bonds far from them change by 0.26 Å, lies 0.15 eV a cell lower in r²SCAN+rVV10. No barrier towards the lower film was calculated, so this one may only rest on a shoulder on the way there.", "The undoped film may have such a lower form too, whether or not its own record has found one, so this doesn't show that the dopants cause it."]}, "run_times": ["a crystal's r²SCAN+rVV10 relaxation in VASP, with steps from PET-MAD, 3 runs (12 atoms): 274 to 1,361 s each on 16 vCPUs (AMD EPYC).", "a search of the faces with the learned potential PET-MAD, 4 runs (36 to 72 atoms): 157 to 364 s each on 16 vCPUs (AMD EPYC, Intel Xeon).", "a film's r²SCAN+rVV10 relaxation in VASP, with steps from PET-MAD, 14 runs (36 to 72 atoms): 689 to 2,223 s each on 16 vCPUs (AMD EPYC, Intel Xeon).", "a search of the dopants' sites with the learned potential PET-MAD, 6 runs (72 atoms): 107 to 304 s each on 32 vCPUs (AMD EPYC, Intel Xeon).", "a search of the dopants' sites with the learned potential PET-MAD, 4 runs (72 atoms): 23 to 103 s each on 8 vCPUs (AMD EPYC, Intel Xeon).", "a film's single points in VASP, in r²SCAN+rVV10, r²SCAN, PBEsol and the LDA, with Bader's charges by critic2, 4 runs (72 atoms): 1,778 to 3,592 s each on 16 vCPUs (AMD EPYC, Intel Xeon).", "a film's one-shot HSE06 single point in VASP, after one in r²SCAN+rVV10, 4 runs (72 atoms): 957 to 1,448 s each on 16 vCPUs (AMD EPYC, Intel Xeon).", "a crystal's single points in VASP, in r²SCAN+rVV10, r²SCAN, PBEsol and the LDA, with Bader's charges by critic2 (24 atoms): 497 s on 8 vCPUs (AMD EPYC).", "a crystal's one-shot HSE06 single point in VASP, after one in r²SCAN+rVV10 (24 atoms): 267 s on 16 vCPUs (AMD EPYC).", "a crystal's single points in VASP, in r²SCAN+rVV10, r²SCAN, PBEsol and the LDA, with Bader's charges by critic2, 2 runs (12 atoms): 179 to 230 s each on 16 vCPUs (AMD EPYC).", "a crystal's one-shot HSE06 single point in VASP, after one in r²SCAN+rVV10, 2 runs (12 atoms): 158 to 197 s each on 8 vCPUs (AMD EPYC)."]}